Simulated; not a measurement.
{"formula": "Zr4CuGe", "space_group": "P4/mcc", "property": "relaxed structure and formation energy", "method": {"name": "r²SCAN", "program": "dft", "known_error": "On alloys and other crystals with few anions or none in our tests, it missed measured formation enthalpies by 0.05 eV per atom and volumes by 1.5% on average. Its competing phases and elements may have used any of our builds. Put on one zero, their energies agreed within 0.13 meV per atom in nine of ten, but about one magnetic run in fifty ended in another state."}, "notes": ["A learned potential took the relaxation's first steps, and DFT finished it. No distortion of lower symmetry was looked for, except any that an order of spins or orbitals brings, so the crystal may be unstable against one.", "The hull is built from a list of measured and predicted phases of these elements, in the same method. Most of those were relaxed by a learned potential and then loosely by DFT, which in a few left the potential's cell as it was.", "In our tests the cohesive energies of 22 transition metals missed by 0.4 eV per atom on average, and a compound carries its elements' errors in proportion.", "The states at the Fermi level are averaged over about 0.1 eV.", "The formation energy is relative to ω-Zr (lower in r²SCAN than its usual form), fcc Cu and diamond Ge."], "values": {"formation_energy_eV_per_atom": -0.426, "energy_above_hull_meV_per_atom": 42, "cohesive_energy_eV_per_atom": 5.51, "band_gap_eV": 0.0, "states_at_fermi_level_per_eV_per_atom": 1.09, "unenhanced_sommerfeld_coefficient_mJ_per_K2_per_mol_of_atoms": 2.57, "density_g_per_cm3": 7.05, "volume_Å3_per_atom": 19.68, "magnetic_order": "none", "dimensions_of_bonding": 3, "is_polar": false, "nearest_neighbours_Å": {"Cu–Cu": 2.69, "Ge–Ge": 2.69, "Zr–Cu": 2.82}, "neighbours": {"Zr": "2 Cu at 2.82 Å, 2 Ge at 2.86 Å and 11 Zr at 2.92 to 3.57 Å", "Cu": "2 Cu at 2.69 Å and 8 Zr at 2.82 Å", "Ge": "2 Ge at 2.69 Å and 8 Zr at 2.86 Å"}, "lowest_mixture_of_other_formulas": [{"formula": "Zr2Cu", "space_group": "I4/mmm", "share_of_atoms": 0.5, "formation_energy_eV_per_atom": -0.128, "structure_is_from": "the Materials Project"}, {"formula": "Zr2Ge", "space_group": "I4/mcm", "share_of_atoms": 0.5, "formation_energy_eV_per_atom": -0.806, "structure_is_by_analogy": true}], "energy_above_that_mixture_meV_per_atom": 42}, "structure": {"cell": {"a": 6.624, "c": 5.382}, "sites": [["Zr", "8m", 0.1533, 0.3414, 0], ["Cu", "2a", 0, 0, 0.25], ["Ge", "2c", 0.5, 0.5, 0.25]], "relaxed_in": "r²SCAN", "before_relaxation": {"source": "a calculated one from the Alexandria database", "space_group": "P4/mcc", "cell": {"a": 6.677, "c": 5.352}, "sites": [["Zr", "8m", 0.1531, 0.3426, 0], ["Cu", "2a", 0, 0, 0.25], ["Ge", "2c", 0.5, 0.5, 0.25]]}}, "notes_on_the_results": {"notes": ["Another structure of this formula, one from Alexandria in space group I422, lies 13 meV per atom below the crystal. That structure has a formation energy of −0.439 eV per atom and 19.6 Å³ per atom, and is listed with 6 atoms in its primitive cell. On its own mesh of k-points, that structure's gap is zero in r²SCAN.", "No lower state came from starting with parallel or opposed spins."]}, "run_times": {"relaxation_and_ground_state": ["The learned potential PET-MAD, first guess at the structure, which DFT may not use (12 atoms): 7 s on 4 vCPUs (AMD EPYC).", "r²SCAN single point, 14 runs (12 atoms): from 11 s (128 k-points, light settings) to 39 s (128 k-points, spin-polarised, light settings) on 4 vCPUs (Intel Xeon), summing to 6.1 min.", "r²SCAN single point, 4 runs (24 atoms, 64 k-points, spin-polarised, light settings): 12 to 19 s each on 16 vCPUs (Intel Xeon), summing to 67 s.", "r²SCAN relaxation (12 atoms, 160 k-points, 5 steps): 11 s on 16 vCPUs (Intel Xeon).", "r²SCAN single point with band energies (12 atoms, 180 k-points, bands at 100 k-points): 12 s on 16 vCPUs (Intel Xeon).", "Together these used 49 vCPU-minutes."]}}